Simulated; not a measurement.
{"formula": "Cu14AuGa", "space_group": "Amm2", "property": "Bader charges", "method": {"name": "r²SCAN, with Bader's analysis of the density", "program": "our DFT code", "known_error": "In our tests on over 100 crystals, our DFT code's and VASP's mean charges of an element differed by 0.01 e in the median, and by about 0.3 e at most, in perchlorates, where our DFT code's match a calculation with all the electrons."}, "notes": ["Sites are numbered by element in the order of the structure's list, and are given only where an element's atoms differ by 0.05 e or more.", "A Bader charge is not an oxidation state: in a salt it's usually smaller, and in an alloy it also counts how the atoms share the space.", "Our own script averages the atoms' charges, and gives any maximum of the density on a bond between two like atoms of a non-metal or metalloid to those atoms.", "Electrons between the atoms, as in an electride, count as an atom's unless the density has a maximum there.", "The values leave out spin–orbit coupling."], "values": {"mean_charges_e": {"Cu": 0.02, "Au": -0.68, "Ga": 0.39}, "charges_of_unlike_sites_e": {"Cu1": 0.0, "Cu2": 0.0, "Cu3": 0.04, "Cu4": -0.02, "Cu5": 0.0, "Cu6": 0.06, "Cu7": 0.03}, "mean_basin_volumes_Å3": {"Cu": 11.7, "Au": 17.6, "Ga": 12.2}}, "structure": {"cell": {"a": 8.414, "b": 5.156, "c": 8.907}, "sites": [["Cu", "2a", 0, 0, 0], ["Cu", "2a", 0, 0, 0.4989], ["Cu", "4c", 0.2408, 0, 0.6638], ["Cu", "4c", 0.2468, 0, 0.1652], ["Cu", "4d", 0, 0.2481, 0.2487], ["Cu", "4e", 0.5, 0.2497, 0.5829], ["Cu", "8f", 0.2408, 0.247, 0.4179], ["Au", "2b", 0.5, 0, 0.8332], ["Ga", "2b", 0.5, 0, 0.3329]], "relaxed_in": "r²SCAN", "starting_structure": "a calculated one from the Alexandria database"}, "ground_state": {"method": "r²SCAN", "program": "our DFT code", "energy_above_hull_meV_per_atom": 25, "magnetic_order": "none"}, "run_times": {"this_property": ["Our DFT code, r²SCAN single point with Bader charges (16 atoms, 1,080 k-points): 62 s on 16 vCPUs (AMD EPYC)."]}}